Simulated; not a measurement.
{"formula": "CsSnI3", "space_group": "P4/mbm", "property": "surface energy and band edges", "of": {"face": "(0 0 1)", "termination": "half a plane of SnI2, with CsI at 3.13 Å beneath it as cut"}, "method": {"name": "r²SCAN+rVV10 on a slab, with HSE06 for the band edges that are marked so", "program": "dft", "known_error": "In our tests on ten faces, ionisation energies were on average 0.4 eV off in HSE06 and 0.8 in r²SCAN, and up to 1.1 and 1.7 too low (MgO), and seven faces' affinities 0.3 and 0.4 eV off on average, and up to 0.9 and 1.2; the surface energy is untested."}, "notes": ["The cut leaves half of one plane on each side, and a face that ends in a whole plane can have very different values.", "The cut breaks 8.2 Sn–I (3.10 to 3.13 Å) and 5.5 Cs–I (3.92 Å) bonds per nm², for the two new faces together.", "The slab is bare and stoichiometric. A learned potential (PET-OMat) chose its cut and starting positions, from which r²SCAN+rVV10 relaxed it, with its middle held. A reconstruction may have been missed.", "The remaining notes are on the crystal's structure and ground state.", "A real form can lie above another if it is made at high pressure or temperature. DFT can also misrank two forms, as r²SCAN puts rutile above anatase, and hcp Co above bcc.", "The ground state's two gaps alone don't show whether spin–orbit coupling has inverted the bands.", "With spin–orbit coupling a gap in r²SCAN+rVV10 is usually too narrow, unless the bands are inverted, so it needn't be nearer the real one than the gap without."], "caution": "Some of these results are doubtful; see the notes after them.", "structure": {"cell": {"a": 8.567, "c": 6.254}, "sites": [["Cs", "2c", 0, 0.5, 0.5], ["Sn", "2a", 0, 0, 0], ["I", "2b", 0, 0, 0.5], ["I", "4g", 0.1946, 0.6946, 0]], "relaxed_in": "r²SCAN+rVV10", "starting_structure": "a measured one from the Crystallography Open Database", "slab": {"atoms": 30, "thickness_A": 18.8, "surface_cell": {"a": 8.57, "b": 8.57, "gamma": 90.0}}}, "values": {"surface_energy_J_per_m2": 0.22, "ionisation_energy_eV": 4.31, "electron_affinity_eV": 3.84, "ionisation_energy_hse06_eV": 4.42, "electron_affinity_hse06_eV": 3.72, "gap_at_face_eV": 0.48, "tensile_surface_stress_averaged_over_directions_N_per_m": 0.1, "outer_atoms_move_out_from_slab_middle_A": {"Sn": -0.11, "I": {"least": -0.53, "greatest": -0.41}}}, "measured": ["Measured on CsSnI3 (Pnma): ionisation energy 5.63 eV (powder, He I UPS after Ar sputtering)."], "ground_state": {"method": "r²SCAN+rVV10", "program": "dft", "energy_above_hull_meV_per_atom": 20, "magnetic_order": "none"}, "notes_on_the_results": {"notes": ["The values leave out spin–orbit coupling, which takes the crystal's gap from 0.48 to 0.25 eV, and can move both band edges. If it inverts the bands, the real face may have states that cross the gap.", "The remaining notes are on the crystal's structure and ground state.", "The crystal lies 20 meV per atom above another structure of this formula, a measured one (COD 4117956) in space group Pnma.", "In r²SCAN+rVV10, a gap as narrow as this crystal's is often half the real one, or less."]}, "run_times": {"this_property": ["The learned potential PET-OMat, first guess at the structure, which DFT may not use (10 atoms): 9 s on 4 vCPUs (AMD EPYC).", "The learned potential PET-OMat, screening and relaxations of candidate slabs, 3 runs (at most 128 atoms): from 36 s (1 face) to 4.2 min (12 faces) on 16 vCPUs, summing to 6.4 min.", "r²SCAN+rVV10 relaxation in a fixed cell, 2 runs (20 atoms, cell with vacuum): 2.2 min (12 k-points, 7 steps) and 5.0 min (9 k-points, 8 steps) on 4 vCPUs (Intel Xeon).", "r²SCAN+rVV10 relaxation in a fixed cell, 5 runs (cell with vacuum): from 26 s (30 atoms, 9 k-points, 5 steps) to 3.9 min (40 atoms, 8 k-points, 7 steps) on 16 vCPUs, summing to 6.6 min.", "r²SCAN+rVV10 single point, 7 runs: from 9 s (10 atoms, 80 k-points) to 1.9 min (20 atoms, 20 k-points, cell with vacuum) on 4 vCPUs, summing to 5.2 min.", "r²SCAN+rVV10 single point, 7 runs (cell with vacuum): from 22 s (30 atoms, 20 k-points) to 43 s (30 atoms, 15 k-points) on 16 vCPUs, summing to 3.5 min.", "r²SCAN+rVV10 single point with band energies, 3 runs (cell with vacuum): from 46 s (30 atoms, 20 k-points, bands at 16 k-points) to 1.8 min (30 atoms, 16 k-points, bands at 16 k-points) on 16 vCPUs, summing to 3.6 min.", "r²SCAN+rVV10 single point with band energies (10 atoms, 54 k-points, bands at 1 k-point): 33 s on 4 vCPUs (Intel Xeon).", "HSE06 single point with band energies (10 atoms, 54 k-points, bands at 2 k-points): 20 s on 32 vCPUs (AMD EPYC).", "HSE06 single point, 3 runs (cell with vacuum): from 47 s (20 atoms, 4 k-points) to 4.5 min (30 atoms, 6 k-points) on 16 vCPUs, summing to 6.8 min.", "Together these used 8.2 vCPU-hours.", "These runs were for 4 cuts of its faces together."]}}